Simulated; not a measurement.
{"series": "Ions by the loss of I from CBrₙI2, in the gas", "what_changes": "the number of Br ligands, n", "about": "These values are gathered from the members' own records, and the series may have further members that aren't given here. A pair of members is compared in the methods that have both. The methods disagree on it if two put it in opposite orders, each by more than any stated margin, and it's otherwise too close to tell if one is within that margin. Signs are counted likewise. A percentage is null where the mean size is within the margin. Agreement between methods doesn't show that they're right.", "quantities": [{"quantity": "the threshold at 0 K of dissociative attachment, with the electron on what is lost, in eV", "methods_and_checks": ["A threshold is the least energy that an electron has to bring for the parts at rest, with no barrier or resonance calculated, and a negative one means that the step gives out energy. Single points in PySCF, in a triple-zeta basis with diffuse functions (quadruple zeta for CCSD(T)), on ωB97X-D3(BJ) structures, with a shared spin–orbit shift and, unless the value is vertical, zero-point energy. A member may never have been made. Each ion has the lowest form that any start reached. Other isomers weren't searched for, and may lie lower. Thresholds of attachment aren't checked against measurements."], "members": [{"member": "e⁻ + CI2 → CI + I⁻", "ωB97M-V": -0.93, "PBE0-D3(BJ)": -0.81, "r²SCAN-D4": -0.86, "B2GP-PLYP-D3(BJ)": -0.83, "CCSD(T)": -0.9}, {"member": "e⁻ + CBrI2 → CBrI + I⁻", "ωB97M-V": -1.16, "PBE0-D3(BJ)": -0.94, "r²SCAN-D4": -1.09, "B2GP-PLYP-D3(BJ)": -1.0, "CCSD(T)": -1.2}, {"member": "e⁻ + CBr2I2 → CBr2I + I⁻", "ωB97M-V": -1.34, "PBE0-D3(BJ)": -1.43, "r²SCAN-D4": -1.6, "B2GP-PLYP-D3(BJ)": -1.23, "CCSD(T)": -1.32}], "agreement": {"margin": 0.05, "all methods": {"on_each_member's_sign": {"agree": 3, "disagree": 0}, "on_each_pair's_order": {"agree": 3, "disagree": 0}}, "PBE0-D3(BJ) against ωB97M-V": {"on_each_member's_sign": {"agree": 3, "disagree": 0}, "on_each_pair's_order": {"agree": 3, "disagree": 0}, "mean_difference": 0.0833, "mean_absolute_difference_as_percent_of_the_mean_size": 12.5, "mean_absolute_difference_in_changes_between_members_as_percent_of_their_mean_size": 75.6}, "r²SCAN-D4 against ωB97M-V": {"on_each_member's_sign": {"agree": 3, "disagree": 0}, "on_each_pair's_order": {"agree": 3, "disagree": 0}, "mean_difference": -0.04, "mean_absolute_difference_as_percent_of_the_mean_size": 11.7, "mean_absolute_difference_in_changes_between_members_as_percent_of_their_mean_size": 80.5}, "B2GP-PLYP-D3(BJ) against ωB97M-V": {"on_each_member's_sign": {"agree": 3, "disagree": 0}, "on_each_pair's_order": {"agree": 3, "disagree": 0}, "mean_difference": 0.123, "mean_absolute_difference_as_percent_of_the_mean_size": 10.8, "mean_absolute_difference_in_changes_between_members_as_percent_of_their_mean_size": 14.6}, "CCSD(T) against ωB97M-V": {"on_each_member's_sign": {"agree": 3, "disagree": 0}, "on_each_pair's_order": {"agree": 3, "disagree": 0}, "mean_difference": 0.00333, "mean_absolute_difference_as_percent_of_the_mean_size": 2.6, "mean_absolute_difference_in_changes_between_members_as_percent_of_their_mean_size": 17.1}}}, {"quantity": "the threshold at 0 K of dissociative ionisation, in eV", "methods_and_checks": ["A threshold is the least energy that an electron has to bring for the parts at rest, with no barrier or resonance calculated, and a negative one means that the step gives out energy. Single points in PySCF, in a triple-zeta basis with diffuse functions (quadruple zeta for CCSD(T)), on ωB97X-D3(BJ) structures, with a shared spin–orbit shift and, unless the value is vertical, zero-point energy. A member may never have been made. Each ion has the lowest form that any start reached. Other isomers weren't searched for, and may lie lower. The check that follows covers only the members that are marked as within it. On 16 measured thresholds of dissociative ionisation (of halomethanes, three hydrides and three carbonyls), ωB97M-V is off by a mean of 0.25 eV (2.1%), which passes the limit of 3% that was set beforehand, as do its trends."], "members": [{"member": "e⁻ + CI2 → CI⁺ + I + 2 e⁻", "note": "It's within the check.", "ωB97M-V": 10.54, "PBE0-D3(BJ)": 10.88, "r²SCAN-D4": 10.86, "B2GP-PLYP-D3(BJ)": 10.55, "CCSD(T)": 10.42}, {"member": "e⁻ + CBrI2 → CBrI⁺ + I + 2 e⁻", "ωB97M-V": 10.23, "PBE0-D3(BJ)": 10.32, "r²SCAN-D4": 10.16, "B2GP-PLYP-D3(BJ)": 10.21, "CCSD(T)": 10.2}, {"member": "e⁻ + CBr2I2 → CBr2I⁺ + I + 2 e⁻", "note": "It's within the check.", "ωB97M-V": 9.27, "PBE0-D3(BJ)": 9.24, "r²SCAN-D4": 9.06, "B2GP-PLYP-D3(BJ)": 9.27, "CCSD(T)": 9.3}], "agreement": {"margin": 0.05, "all methods": {"on_each_member's_sign": {"agree": 3, "disagree": 0}, "on_each_pair's_order": {"agree": 3, "disagree": 0}}, "PBE0-D3(BJ) against ωB97M-V": {"on_each_member's_sign": {"agree": 3, "disagree": 0}, "on_each_pair's_order": {"agree": 3, "disagree": 0}, "mean_difference": 0.133, "mean_absolute_difference_as_percent_of_the_mean_size": 1.5, "mean_absolute_difference_in_changes_between_members_as_percent_of_their_mean_size": 29.1}, "r²SCAN-D4 against ωB97M-V": {"on_each_member's_sign": {"agree": 3, "disagree": 0}, "on_each_pair's_order": {"agree": 3, "disagree": 0}, "mean_difference": 0.0133, "mean_absolute_difference_as_percent_of_the_mean_size": 2.0, "mean_absolute_difference_in_changes_between_members_as_percent_of_their_mean_size": 41.7}, "B2GP-PLYP-D3(BJ) against ωB97M-V": {"on_each_member's_sign": {"agree": 3, "disagree": 0}, "on_each_pair's_order": {"agree": 3, "disagree": 0}, "mean_difference": -0.00333, "mean_absolute_difference_as_percent_of_the_mean_size": 0.1, "mean_absolute_difference_in_changes_between_members_as_percent_of_their_mean_size": 2.4}, "CCSD(T) against ωB97M-V": {"on_each_member's_sign": {"agree": 3, "disagree": 0}, "on_each_pair's_order": {"agree": 3, "disagree": 0}, "mean_difference": -0.04, "mean_absolute_difference_as_percent_of_the_mean_size": 0.6, "mean_absolute_difference_in_changes_between_members_as_percent_of_their_mean_size": 11.8}}}, {"quantity": "the threshold at 0 K of dissociative attachment, with the electron on what remains, in eV", "methods_and_checks": ["A threshold is the least energy that an electron has to bring for the parts at rest, with no barrier or resonance calculated, and a negative one means that the step gives out energy. Single points in PySCF, in a triple-zeta basis with diffuse functions (quadruple zeta for CCSD(T)), on ωB97X-D3(BJ) structures, with a shared spin–orbit shift and, unless the value is vertical, zero-point energy. A member may never have been made. Each ion has the lowest form that any start reached. Other isomers weren't searched for, and may lie lower. Thresholds of attachment aren't checked against measurements."], "members": [{"member": "e⁻ + CI2 → CI⁻ + I", "ωB97M-V": 0.24, "PBE0-D3(BJ)": 0.35, "r²SCAN-D4": 0.27, "B2GP-PLYP-D3(BJ)": 0.37, "CCSD(T)": 0.35}, {"member": "e⁻ + CBrI2 → CBrI⁻ + I", "ωB97M-V": -0.3, "PBE0-D3(BJ)": -0.15, "r²SCAN-D4": -0.33, "B2GP-PLYP-D3(BJ)": -0.18, "CCSD(T)": -0.33}, {"member": "e⁻ + CBr2I2 → CBr2I⁻ + I", "ωB97M-V": -0.73, "PBE0-D3(BJ)": -0.68, "r²SCAN-D4": -0.92, "B2GP-PLYP-D3(BJ)": -0.62, "CCSD(T)": -0.8}], "agreement": {"margin": 0.05, "all methods": {"on_each_member's_sign": {"agree": 3, "disagree": 0}, "on_each_pair's_order": {"agree": 3, "disagree": 0}}, "PBE0-D3(BJ) against ωB97M-V": {"on_each_member's_sign": {"agree": 3, "disagree": 0}, "on_each_pair's_order": {"agree": 3, "disagree": 0}, "mean_difference": 0.103, "mean_absolute_difference_as_percent_of_the_mean_size": 24.4, "mean_absolute_difference_in_changes_between_members_as_percent_of_their_mean_size": 10.3}, "r²SCAN-D4 against ωB97M-V": {"on_each_member's_sign": {"agree": 3, "disagree": 0}, "on_each_pair's_order": {"agree": 3, "disagree": 0}, "mean_difference": -0.0633, "mean_absolute_difference_as_percent_of_the_mean_size": 19.7, "mean_absolute_difference_in_changes_between_members_as_percent_of_their_mean_size": 22.7}, "B2GP-PLYP-D3(BJ) against ωB97M-V": {"on_each_member's_sign": {"agree": 3, "disagree": 0}, "on_each_pair's_order": {"agree": 3, "disagree": 0}, "mean_difference": 0.12, "mean_absolute_difference_as_percent_of_the_mean_size": 28.3, "mean_absolute_difference_in_changes_between_members_as_percent_of_their_mean_size": 2.1}, "CCSD(T) against ωB97M-V": {"on_each_member's_sign": {"agree": 3, "disagree": 0}, "on_each_pair's_order": {"agree": 3, "disagree": 0}, "mean_difference": 0.00333, "mean_absolute_difference_as_percent_of_the_mean_size": 16.5, "mean_absolute_difference_in_changes_between_members_as_percent_of_their_mean_size": 18.6}}}]}